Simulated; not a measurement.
{"formula": "UCo2", "space_group": "Fd-3m", "property": "surface energy and work function", "of": {"face": "(1 0 0)", "termination": "half a plane of U, with 2 Co at 0.86 Å beneath it as cut"}, "method": {"name": "r²SCAN on a slab", "program": "dft"}, "notes": ["The cut leaves half of one plane on each side, and a face that ends in a whole plane can have very different values.", "The cut breaks 42.2 U–Co (2.85 Å), 16.9 Co–Co (2.43 Å) and 8.4 U–U (2.98 Å) bonds per nm², for the two new faces together.", "The slab is bare and stoichiometric. A learned potential (PET-OMat) chose its cut and starting positions, from which r²SCAN relaxed it.", "The values leave out spin–orbit coupling.", "The remaining notes are on the crystal's structure and ground state.", "r²SCAN puts the magnetic metals Cr, Fe and Co too low in energy beside many of their compounds, so one that has been made can seem unstable, most of all where that element is among its competing phases.", "A partly filled 5f shell has several states in r²SCAN, and a calculation can end in one that is up to 0.1 eV per atom above the lowest, with another gap and another ranking of the magnetic orders. In our tests, r²SCAN's volumes for metals with moments on uranium ran from 4% too small to 7% too large.", "DFT can miss strong correlation in the 5f bands of uranium, so the real states at the Fermi level may be quite different.", "r²SCAN can give a metal moments that are too large, or that the real one lacks, and can choose the wrong order."], "caution": "Some of these results are doubtful; see the notes after them.", "values": {"surface_energy_J_per_m2": null, "work_function_eV": null}, "structure": {"origin_choice": 2, "cell": {"a": 6.883}, "sites": [["U", "8a", 0.125, 0.125, 0.125], ["Co", "16d", 0.5, 0.5, 0.5]], "relaxed_in": "r²SCAN", "starting_structure": "a measured one from the Crystallography Open Database", "slab": {"atoms": 36, "thickness_A": 10.3, "surface_cell": {"a": 6.88, "b": 6.88, "gamma": 90.0}}}, "ground_state": {"method": "r²SCAN", "program": "dft", "energy_above_hull_meV_per_atom": 10, "magnetic_order": "ferrimagnetic"}, "notes_on_the_results": {"notes": ["Those differ slightly, which adds to the error of any difference between the runs, and can by itself fail a check.", "The slab, or the cell that it's set against, may not have kept the crystal's state of spins and orbitals. So its figures are unreliable, and none is given as a value.", "The remaining notes are on the crystal's structure and ground state.", "Learned potentials relaxed some other structures of this formula and put them higher, and DFT didn't calculate them, so one may still be lower.", "The ground state's moments on uranium are the spins alone, without the orbital moments that spin–orbit coupling brings. The real moments on uranium, and their order, may be quite different, and in many such metals they vanish."], "on_the_method": {"known_error": "None applies, since it gives no value."}}, "run_times": {"this_property": ["The learned potential PET-OMat, first guess at the structure, which DFT may not use (6 atoms): 11 s on 4 vCPUs (Intel Xeon).", "The learned potential PET-OMat, screening and relaxations of candidate slabs, 3 runs (at most 96 atoms): from 62 s (1 face) to 4.3 min (7 faces) on 16 vCPUs (AMD EPYC), summing to 6.8 min.", "r²SCAN relaxation in a fixed cell (18 atoms, 64 k-points, spin-polarised, cell with vacuum, 6 steps): 10 min on 4 vCPUs (AMD EPYC 9R45).", "r²SCAN relaxation in a fixed cell, 3 runs (spin-polarised, cell with vacuum): from 45 min (36 atoms, 36 k-points, 9 steps) to 7.9 h (60 atoms, 24 k-points, 15 steps) on 16 vCPUs, summing to 11 h.", "r²SCAN single point, 2 runs (spin-polarised): 7.2 min (6 atoms, 2,448 k-points) and 10 min (18 atoms, 144 k-points, cell with vacuum) on 4 vCPUs (AMD EPYC 9R45).", "r²SCAN single point, 2 runs (spin-polarised): 58 s (36 atoms, 64 k-points, cell with vacuum) and 59 s (12 atoms, 1,216 k-points) on one H100 GPU.", "r²SCAN single point (60 atoms, 48 k-points, spin-polarised, cell with vacuum): 91 min on 32 vCPUs (AMD EPYC).", "r²SCAN single point (12 atoms, 1,296 k-points, spin-polarised): 7.7 min on 16 vCPUs (AMD EPYC).", "r²SCAN single point, 3 runs (spin-polarised): from 4.0 min (30 atoms, 96 k-points, cell with vacuum) to 9.5 min (36 atoms, 84 k-points, cell with vacuum) on 16 vCPUs, summing to 18 min.", "r²SCAN single point (6 atoms, 2,592 k-points, spin-polarised): 2.6 min on 4 vCPUs (AMD EPYC).", "r²SCAN relaxation in a fixed cell (30 atoms, 48 k-points, spin-polarised, cell with vacuum, 8 steps): 4.7 min on 16 vCPUs (AMD EPYC).", "Together these used 236 vCPU-hours and 2.0 min of an H100.", "These runs were for 5 cuts of its faces together."]}}